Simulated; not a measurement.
{"material": "amorphous HfAl₂O₅", "defect": "interstitial K", "method": "These results are calculated by density functional theory, in the hybrid HSE06 unless a key names another functional. The film is modelled by 6 periodic cells, with no surface, which were chosen from 8 for a low energy and a wide gap. First the learned potential PET-MAD-S 1.6 quenched them from the melt at about 70 K/ps, with springs to keep hot anions from pairing. r²SCAN then aged each by keeping whichever of over 100 local disturbances lowered it, and r²SCAN+rVV10 relaxed it to zero stress. Plain r²SCAN then relaxed its atoms once more. Each site is a random hollow of a cell. The film only relaxes about the defect, and isn't melted or annealed with it, so an impurity that was there during growth may be bonded otherwise. The search can move the defect by a bond or more, and to another place at each charge. Our plane-wave PAW DFT code relaxed each charge at fixed volume and spin, first in r²SCAN (500 eV) from distorted starts and from the neighbouring charges' structures, and then in HSE06 (450 eV) from the best of those, at the k-point (¼, ¼, ¼), with Γ too for the band edges. Spin–orbit coupling and zero-point motion are left out. Charged cells have Kumagai and Oba's correction, and vertical levels that of Gake et al., both in our own code, with the film's dielectric constants from perturbation theory in r²SCAN, at Γ in one to three of its cells.", "known_error": "In our tests, mostly on vacancies, H and main-group guests in oxides and nitrides, a site's thermodynamic level in HSE06 moved by 0.05 eV in VASP at the same structures (root mean square), by 0.2 in a cell four times as large, and by 0.2 with 60% more starts, which moved a mean of six sites by 0.1. Most hardly moved, and a few by 1 eV or more. Those starts moved HSE06's vertical levels by 0.4 eV, and formation energies in both HSE06 and r²SCAN by 0.2, apart from two sites in Si₃N₄. Where we compared them, HSE06's gaps of such cells lay from about 1.5 eV under measured ones (SiO₂ and AlN) to about 1 over (Nb₂O₅), so whether a level near an edge is in a real film's gap isn't settled.", "check_against_measurements": "In HSE06, eleven vertical levels in amorphous oxides were 0.9 eV from measured absorption, photoemission and detrapping energies (root mean square), which misses our bar of 0.6, though an absorption also has the attraction that these leave out. The error in a change was 1.2 eV, against 2.1 for predicting none. HSE06's thermodynamic levels in two silicate glasses failed against redox potentials in melts: under 80% of pairs were in order, and changes were worse than predicting none. A melt compensates each charge and these cells don't, and the errors follow the defect's charge, by about 1 eV for each unit.", "definitions": "A level is the Fermi level at which two relaxed charges are equal in energy, whatever barrier lies between them. A vertical level keeps the atoms of its first charge, and has no attraction between electron and hole. Each method's edges are its own highest filled and lowest empty levels of the same cell with nothing added. They can be tail states, and they and the film's own traps can lie on the miscoordinated atoms that a fast quench leaves. U is the level at which a charge gains an electron less that at which it loses one. It is given only at sites where every carrier is on or beside the defect, and the spin on the K changes in both steps with no bond between anions made or broken, so its mean needn't be the difference of the mean levels. A carrier counts as spread if under about half of it lies in a sphere of 15 atoms' volume. So small a cell can't hold a shallow, hydrogen-like state. A state with no unpaired electron is spin-restricted. Each method has its own state of each charge, which is the lowest that it found, except that one with a spread carrier has to be 0.7 eV lower to count, and one with a carrier trapped elsewhere 0.5 eV. Charges that weren't tried can be lower, as the film itself can trap further carriers. A bond is any contact within 0.45 Å of the covalent radii's sum that no third atom bridges at over 80°. Formation energies have the Fermi level at the method's own valence edge, and exchange atoms with bcc K. They leave out what the glass itself gained, where undoing the defect shows a gain. If the K held all the change, its formal valence would be the charge. An atom's spin or share is that in its Voronoi cell.", "charges_tried": ["+1", "0"], "site": "1 of 6", "place_angstrom": [6.47, 10.71, 2.18], "the_host_cells_atoms_by_number_of_bonds_in_r2scan": {"Al": {"4": 7, "5": 19, "6": 2}, "Hf": {"5": 1, "6": 4, "7": 8, "8": 1}, "O": {"2": 2, "3": 48, "4": 20}}, "structure_before_relaxing_made_from_the_r2scan_host": {"lattice_angstrom": [[10.701, 0.429, -0.087], [0.432, 10.55, 0.058], [-0.091, 0.06, 11.03]], "positions_angstrom": {"Al1": [8.18, 1.33, 3.96], "Al2": [1.84, 8.14, 5.42], "Al3": [6.03, 7.65, 1.26], "Al4": [7.5, 6.1, 3.25], "Al5": [4.05, 1.26, 1.24], "Al6": [1.04, 1.0, 4.58], "Al7": [5.02, 3.07, 10.17], "Al8": [5.67, 1.06, 7.17], "Al9": [3.54, 5.79, 11.49], "Al10": [9.41, 4.62, 0.32], "Al11": [4.93, 4.91, 3.36], "Al12": [7.87, 7.43, 9.69], "Al13": [9.04, 1.75, 6.68], "Al14": [6.92, 3.25, 7.72], "Al15": [5.75, 8.58, 8.24], "Al16": [3.57, 0.97, 8.9], "Al17": [7.53, 7.32, 6.59], "Al18": [1.52, 2.68, 6.97], "Al19": [4.56, 9.72, 5.93], "Al20": [3.55, 9.8, 3.42], "Al21": [8.38, 9.15, 2.15], "Al22": [6.75, 5.09, 10.49], "Al23": [5.56, 7.41, 4.66], "Al24": [1.27, 4.99, 5.55], "Al25": [7.17, 3.0, 2.05], "Al26": [10.53, 2.21, 2.16], "Al27": [9.54, 9.46, 4.95], "Al28": [5.02, 1.67, 4.08], "Hf29": [1.59, 10.29, 7.63], "Hf30": [3.28, 8.94, -0.15], "Hf31": [6.68, 10.73, 10.71], "Hf32": [8.6, 4.65, 5.59], "Hf33": [10.26, 10.85, 10.45], "Hf34": [10.01, 4.77, 8.39], "Hf35": [0.98, 8.99, 2.26], "Hf36": [10.34, 6.63, 2.71], "Hf37": [1.98, 3.88, 2.41], "Hf38": [4.54, 4.37, 6.23], "Hf39": [2.85, 7.07, 8.22], "Hf40": [10.35, 7.93, 7.48], "Hf41": [1.39, 2.87, 10.62], "Hf42": [0.49, 6.99, 10.68], "O43": [7.77, 4.12, 0.75], "O44": [2.21, -0.12, 9.38], "O45": [5.91, 6.91, 2.87], "O46": [2.28, 8.47, 3.8], "O47": [3.92, 5.57, 7.66], "O48": [8.78, 2.19, 2.43], "O49": [4.36, 7.45, 0.81], "O50": [1.09, 3.23, 8.57], "O51": [11.25, 6.41, 8.71], "O52": [6.91, 9.18, 9.52], "O53": [6.84, 9.27, 1.28], "O54": [7.34, 1.5, 7.35], "O55": [7.25, 6.62, 4.98], "O56": [9.96, 6.26, 0.68], "O57": [0.4, 1.39, 6.24], "O58": [4.9, 4.82, 10.82], "O59": [1.22, 8.4, 8.51], "O60": [2.63, 2.28, 1.32], "O61": [0.47, 9.01, 6.15], "O62": [5.11, 2.75, 7.21], "O63": [5.61, 2.14, 0.77], "O64": [2.95, 10.68, 4.95], "O65": [8.56, 2.8, 5.08], "O66": [6.7, 4.52, 6.45], "O67": [4.15, 0.7, 2.89], "O68": [4.6, 5.9, 4.83], "O69": [1.1, 2.42, 3.57], "O70": [1.18, 7.02, 1.69], "O71": [2.02, 4.62, 0.33], "O72": [8.42, 10.05, 3.61], "O73": [3.07, 8.68, 6.64], "O74": [6.48, 3.74, 9.33], "O75": [4.26, 8.16, 9.1], "O76": [5.04, 10.22, 7.71], "O77": [9.79, 9.53, 1.17], "O78": [8.03, 0.95, 10.65], "O79": [5.19, 0.65, 5.5], "O80": [3.66, 5.06, 2.17], "O81": [6.91, 6.78, 0.01], "O82": [4.58, 10.53, 11.15], "O83": [8.78, 3.42, 7.53], "O84": [1.17, 5.21, 3.82], "O85": [10.11, 3.74, 10.13], "O86": [3.32, 2.5, 9.88], "O87": [9.06, 6.25, 7.04], "O88": [5.36, 1.34, 9.22], "O89": [10.69, 4.52, 6.23], "O90": [0.11, 0.19, 3.27], "O91": [10.96, 1.52, 0.46], "O92": [6.58, 1.87, 3.36], "O93": [1.4, 6.61, 6.29], "O94": [8.47, 5.59, 9.7], "O95": [8.94, 0.54, 5.42], "O96": [8.76, 8.59, 6.32], "O97": [2.52, 6.86, 10.29], "O98": [2.85, 9.69, 1.76], "O99": [2.57, 1.3, 7.43], "O100": [10.47, 8.35, 3.78], "O101": [6.9, 7.16, 8.23], "O102": [4.43, 3.36, 4.22], "O103": [6.62, 4.52, 2.99], "O104": [9.51, 8.24, 9.44], "O105": [2.5, 3.84, 6.05], "O106": [8.4, 7.4, 2.43], "O107": [5.84, 8.25, 6.37], "O108": [10.1, 0.73, 8.36], "O109": [1.08, 8.97, 11.05], "O110": [10.76, 3.94, 1.51], "O111": [9.09, 5.32, 3.73], "O112": [4.79, 8.92, 4.29], "K113": [6.47, 10.71, 2.18]}}, "gap_in_hse06_ev": 5.98, "gap_in_r2scan_ev": 4.72, "levels": [{"charges": "+1/0", "above_valence_edge_in_hse06_ev": 5.32, "below_conduction_edge_in_hse06_ev": 0.66, "above_valence_edge_in_r2scan_ev": 4.38, "notes_on_hse06": ["Here a carrier lies mainly on the film's atoms beyond the defect's first neighbours at charge 0, in a trap that the film has anyway or that the defect made."]}], "gained_by_the_glass_itself_in_hse06_ev": 0.1, "gained_by_the_glass_itself_in_r2scan_ev": 0.07, "states_in_hse06": [{"charge": "+1", "unpaired_electrons": 0, "lowest_of_the_charges_tried_at_fermi_levels": "below 5.32 eV", "formation_energy_in_r2scan_ev": -3.74, "correction_included_in_hse06_ev": 0.35, "bonds_of_the_added_K": "O at 2.44, O at 2.49, O at 2.49, O at 2.59, O at 2.68, O at 2.88, O at 2.89, O at 2.92, O at 3.11 Å", "unpaired_electrons_tried_in_either_method": [0], "starts": {"HSE06": 1, "r²SCAN": 8}, "largest_force_ev_per_angstrom": 0.023, "relaxed_positions_of_atoms_that_moved_over_0.15_angstrom": {"Al1": [8.15, 1.5, 4.02], "Al2": [1.89, 8.2, 5.28], "Al4": [7.47, 6.3, 3.33], "Al5": [3.94, 1.05, 1.18], "Al6": [1.08, 0.82, 4.65], "Al8": [5.43, 1.21, 7.21], "Al10": [9.56, 4.46, 0.57], "Al11": [4.84, 4.82, 3.26], "Al12": [7.77, 7.51, 9.88], "Al13": [8.9, 1.52, 7.07], "Al16": [3.45, 0.9, 9.21], "Al17": [7.19, 6.54, 6.88], "Al18": [1.97, 2.57, 7.05], "Al19": [4.28, 10.12, 5.95], "Al20": [3.79, 9.66, 3.4], "Al21": [8.43, 9.28, 2.19], "Al23": [5.43, 7.26, 4.8], "Al24": [1.43, 4.98, 5.53], "Al25": [7.41, 3.26, 2.33], "Al26": [10.66, 2.12, 2.21], "Al27": [10.03, 9.81, 4.78], "Al28": [4.96, 1.69, 3.85], "Hf32": [8.77, 4.61, 5.5], "Hf35": [1.13, 8.97, 2.23], "Hf37": [2.19, 3.73, 2.51], "Hf38": [4.57, 4.78, 6.64], "Hf39": [2.65, 7.19, 8.09], "Hf40": [9.77, 7.9, 7.76], "Hf42": [0.44, 6.85, 10.77], "O44": [1.9, -0.01, 9.42], "O45": [5.89, 7.14, 2.97], "O46": [2.58, 8.36, 3.7], "O47": [3.59, 5.48, 8.12], "O48": [8.95, 2.36, 2.63], "O51": [11.05, 6.44, 8.73], "O52": [6.52, 8.92, 9.8], "O54": [7.18, 1.47, 7.4], "O55": [7.2, 6.73, 5.08], "O56": [9.92, 6.15, 0.81], "O57": [0.79, 1.47, 6.32], "O59": [0.92, 8.4, 8.21], "O60": [2.58, 2.14, 1.26], "O61": [0.94, 9.67, 5.61], "O62": [5.16, 3.0, 7.23], "O63": [5.43, 1.89, 0.55], "O64": [3.15, 10.76, 4.7], "O65": [7.96, 3.01, 4.98], "O66": [6.78, 4.81, 6.81], "O67": [4.42, 0.43, 2.73], "O68": [4.57, 5.69, 4.79], "O72": [8.63, 10.24, 3.62], "O73": [3.0, 8.87, 6.66], "O74": [6.53, 3.59, 9.45], "O75": [4.06, 8.35, 8.98], "O76": [5.47, 9.95, 7.29], "O78": [7.99, 0.75, 10.47], "O79": [5.04, 1.01, 5.45], "O80": [3.62, 5.23, 2.11], "O81": [6.97, 6.7, 0.24], "O82": [4.41, 10.53, 10.87], "O85": [10.11, 3.92, 10.12], "O87": [9.0, 6.12, 7.0], "O88": [5.22, 1.17, 9.05], "O92": [6.57, 1.94, 3.18], "O93": [1.76, 6.63, 6.13], "O94": [8.15, 5.75, 9.47], "O95": [9.05, 0.85, 5.46], "O96": [9.5, 8.76, 6.11], "O99": [3.0, 1.09, 7.43], "O100": [10.79, 8.42, 3.79], "O101": [7.54, 7.89, 7.97], "O102": [4.08, 3.21, 3.54], "O103": [6.58, 4.7, 2.99], "O104": [9.43, 8.33, 9.83], "O105": [2.71, 3.88, 6.1], "O106": [8.51, 7.58, 2.64], "O107": [5.43, 7.13, 6.85], "O108": [9.94, 0.67, 8.28], "O110": [10.94, 3.8, 1.5], "O112": [4.91, 8.93, 4.68], "K113": [7.26, 9.56, 5.59]}}, {"charge": "0", "unpaired_electrons": 1, "carriers": "some trapped elsewhere in the film", "lowest_of_the_charges_tried_at_fermi_levels": "above 5.32 eV", "formation_energy_in_r2scan_ev": 0.64, "bonds_of_the_added_K": "O at 2.43, O at 2.49, O at 2.49, O at 2.57, O at 2.65, O at 2.90, O at 2.95, O at 2.96, O at 3.13 Å", "atoms_with_most_spin": [{"atom": "Hf30", "spin": 0.3, "from_the_added_atom_angstrom": 6.6, "bonds": "O at 2.06, O at 2.07, O at 2.07, O at 2.10, O at 2.21, O at 2.33, O at 2.34 Å"}, {"atom": "Hf39", "spin": 0.25, "from_the_added_atom_angstrom": 5.8, "bonds": "O at 1.99, O at 2.05, O at 2.15, O at 2.17, O at 2.22, O at 2.29, O at 2.70 Å"}], "other_minima": [{"uncorrected_energy_over_this_in_hse06_ev": 0.18, "unpaired_electrons": 1}, {"uncorrected_energy_over_this_in_hse06_ev": 0.25, "unpaired_electrons": 1}], "unpaired_electrons_tried_in_either_method": [1], "starts": {"HSE06": 3, "r²SCAN": 21}, "largest_force_ev_per_angstrom": 0.024, "relaxed_positions_of_atoms_that_moved_over_0.15_angstrom": {"Al1": [8.15, 1.51, 4.03], "Al2": [1.88, 8.21, 5.27], "Al4": [7.48, 6.31, 3.31], "Al5": [3.82, 0.88, 1.2], "Al6": [1.07, 0.82, 4.67], "Al8": [5.41, 1.23, 7.22], "Al10": [9.58, 4.47, 0.56], "Al11": [4.83, 4.81, 3.28], "Al12": [7.76, 7.53, 9.92], "Al13": [8.89, 1.55, 7.08], "Al16": [3.47, 0.95, 9.22], "Al17": [7.19, 6.53, 6.88], "Al18": [2.01, 2.56, 7.06], "Al19": [4.27, 10.14, 5.98], "Al20": [3.79, 9.66, 3.42], "Al21": [8.43, 9.29, 2.19], "Al23": [5.44, 7.26, 4.83], "Al24": [1.43, 5.0, 5.52], "Al25": [7.44, 3.29, 2.36], "Al26": [10.66, 2.13, 2.22], "Al27": [10.02, 9.81, 4.77], "Al28": [4.97, 1.69, 3.83], "Hf30": [3.22, 8.8, -0.39], "Hf32": [8.75, 4.65, 5.48], "Hf34": [10.12, 4.7, 8.27], "Hf35": [1.17, 9.0, 2.2], "Hf37": [2.19, 3.72, 2.49], "Hf38": [4.56, 4.81, 6.67], "Hf39": [2.61, 7.26, 8.13], "Hf40": [9.72, 7.91, 7.74], "O44": [1.85, 0.16, 9.45], "O45": [5.91, 7.18, 2.99], "O46": [2.58, 8.38, 3.68], "O47": [3.62, 5.54, 8.14], "O48": [8.95, 2.37, 2.64], "O51": [11.01, 6.46, 8.74], "O52": [6.57, 8.96, 9.8], "O54": [7.17, 1.5, 7.4], "O56": [9.93, 6.16, 0.8], "O57": [0.82, 1.46, 6.34], "O59": [0.81, 8.43, 8.13], "O60": [2.55, 2.08, 1.27], "O61": [0.93, 9.68, 5.61], "O62": [5.15, 3.02, 7.25], "O63": [5.34, 1.84, 0.59], "O64": [3.15, 10.77, 4.71], "O65": [7.96, 3.03, 4.98], "O66": [6.76, 4.82, 6.84], "O67": [4.46, 0.4, 2.76], "O68": [4.57, 5.69, 4.8], "O72": [8.63, 10.26, 3.62], "O73": [2.98, 8.9, 6.69], "O74": [6.51, 3.59, 9.5], "O76": [5.49, 9.96, 7.29], "O78": [7.98, 0.8, 10.53], "O79": [5.05, 1.02, 5.45], "O80": [3.6, 5.25, 2.15], "O81": [6.95, 6.72, 0.29], "O82": [4.4, 10.49, 10.81], "O85": [10.12, 3.93, 10.11], "O87": [8.99, 6.11, 7.01], "O88": [5.24, 1.2, 9.06], "O89": [10.72, 4.62, 6.11], "O92": [6.58, 1.96, 3.19], "O93": [1.74, 6.64, 6.11], "O94": [8.1, 5.78, 9.49], "O95": [9.04, 0.86, 5.47], "O96": [9.46, 8.74, 6.06], "O98": [2.99, 9.82, 1.7], "O99": [3.07, 1.09, 7.42], "O100": [10.8, 8.44, 3.77], "O101": [7.54, 7.9, 7.96], "O102": [4.07, 3.2, 3.53], "O103": [6.57, 4.72, 2.99], "O104": [9.41, 8.35, 9.83], "O105": [2.7, 3.9, 6.12], "O106": [8.52, 7.59, 2.65], "O107": [5.47, 7.16, 6.79], "O108": [9.9, 0.7, 8.3], "O110": [10.92, 3.8, 1.51], "O112": [4.9, 8.92, 4.72], "K113": [7.23, 9.58, 5.56]}}]}